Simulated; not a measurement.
{"series": "H₂ splitting across the bonds of amorphous InGaZnO₄", "what_changes": "the bond", "about": "These values are gathered from the members' own records, and the series may have further members that aren't given here. A pair of members is compared in the methods that have both. The methods disagree on it if two put it in opposite orders, each by more than any stated margin, and it's otherwise too close to tell if one is within that margin. Signs are counted likewise. A percentage is null where the mean size is within the margin. Agreement between methods doesn't show that they're right.", "quantities": [{"quantity": "the lowest top over the free gas, in eV", "methods_and_checks": ["Plane-wave PAW DFT in VASP 6.6.1, at Γ, in periodic amorphous cells with no surface, which a learned potential quenched or annealed and DFT relaxed. The learned potential PET-MAD searched the bonds, and r²SCAN+rVV10 repeated a few. The other methods are single points at its structures. A molecule H–Y splits across a bond M–X, to give M–Y and X–H. It reacts, with no second one to help it, and energies have no zero-point term. A top is a path's highest saddle, and its barrier counts from the lowest minimum found before it, inside the film. A lowest value is among the few bonds that DFT repeated, and a typical one is a mean over about three near the potential's median. Energies over the free gas include the strain of making room in a cell of fixed volume, which a surface would spare, and which can outweigh the bonds' own energies in a dense film or for a large molecule. At a metal, Y usually ends among several cations, of which M is only one and needn't be the nearest, so a film's different bonds can give much the same products. In a silicate X may have no second Si, so that the reaction there cuts no bridge between two Si. These reactions missed our thin check against measurements: the lowest energies of reaction were about 1.1 eV (530%) too low, the measured ones lay between our lowest and typical ones, and one of three orders was wrong. In small molecules all four functionals put such tops about 0.2 eV (15%) under CCSD(T)'s, so their agreement doesn't bound the error. A typical value is also unsure by about 0.2 eV (11 to 27%), from the choice of bonds. In films with a metal, a harder search moved values by up to 0.4 eV (about half their size), and a large molecule's typical ones by far more."], "members": [{"member": "Ga–O", "note": "M and X stay bonded.", "r²SCAN+rVV10": 0.99, "r²SCAN": 1.11, "rev-vdW-DF2": 1.11, "PBE0-D3(BJ)": 0.93}, {"member": "In–O", "note": "With the gas taken from the path's start, the film relaxes to a form 0.38 eV over its first, so energies over the bare film may be too high by as much, and the barrier off by as much.", "r²SCAN+rVV10": 0.54, "r²SCAN": 0.67, "rev-vdW-DF2": 0.67, "PBE0-D3(BJ)": 0.56}, {"member": "Zn–O", "r²SCAN+rVV10": 0.8, "r²SCAN": 0.95, "rev-vdW-DF2": 0.79, "PBE0-D3(BJ)": 0.9}], "agreement": {"margin": 0.1, "all methods": {"on_each_member's_sign": {"agree": 3, "disagree": 0}, "on_each_pair's_order": {"agree": 2, "disagree": 0, "too_close_to_tell": 1}}, "r²SCAN against r²SCAN+rVV10": {"on_each_member's_sign": {"agree": 3, "disagree": 0}, "on_each_pair's_order": {"agree": 3, "disagree": 0}, "mean_difference": 0.133, "mean_absolute_difference_as_percent_of_the_mean_size": 17.2, "mean_absolute_difference_in_changes_between_members_as_percent_of_their_mean_size": 6.7}, "rev-vdW-DF2 against r²SCAN+rVV10": {"on_each_member's_sign": {"agree": 3, "disagree": 0}, "on_each_pair's_order": {"agree": 3, "disagree": 0}, "mean_difference": 0.08, "mean_absolute_difference_as_percent_of_the_mean_size": 11.2, "mean_absolute_difference_in_changes_between_members_as_percent_of_their_mean_size": 31.1}, "PBE0-D3(BJ) against r²SCAN+rVV10": {"on_each_member's_sign": {"agree": 3, "disagree": 0}, "on_each_pair's_order": {"agree": 2, "disagree": 0, "too_close_to_tell": 1}, "mean_difference": 0.02, "mean_absolute_difference_as_percent_of_the_mean_size": 7.7, "mean_absolute_difference_in_changes_between_members_as_percent_of_their_mean_size": 35.6}}}, {"quantity": "the barrier at the bond with the lowest top, in eV", "methods_and_checks": ["Plane-wave PAW DFT in VASP 6.6.1, at Γ, in periodic amorphous cells with no surface, which a learned potential quenched or annealed and DFT relaxed. The learned potential PET-MAD searched the bonds, and r²SCAN+rVV10 repeated a few. The other methods are single points at its structures. A molecule H–Y splits across a bond M–X, to give M–Y and X–H. It reacts, with no second one to help it, and energies have no zero-point term. A top is a path's highest saddle, and its barrier counts from the lowest minimum found before it, inside the film. A lowest value is among the few bonds that DFT repeated, and a typical one is a mean over about three near the potential's median. Energies over the free gas include the strain of making room in a cell of fixed volume, which a surface would spare, and which can outweigh the bonds' own energies in a dense film or for a large molecule. At a metal, Y usually ends among several cations, of which M is only one and needn't be the nearest, so a film's different bonds can give much the same products. In a silicate X may have no second Si, so that the reaction there cuts no bridge between two Si. These reactions missed our thin check against measurements: the lowest energies of reaction were about 1.1 eV (530%) too low, the measured ones lay between our lowest and typical ones, and one of three orders was wrong. In small molecules all four functionals put such tops about 0.2 eV (15%) under CCSD(T)'s, so their agreement doesn't bound the error. A typical value is also unsure by about 0.2 eV (11 to 27%), from the choice of bonds. In films with a metal, a harder search moved values by up to 0.4 eV (about half their size), and a large molecule's typical ones by far more."], "members": [{"member": "Ga–O", "note": "M and X stay bonded.", "r²SCAN+rVV10": 0.11, "r²SCAN": 0.12, "rev-vdW-DF2": 0.1, "PBE0-D3(BJ)": 0.13}, {"member": "In–O", "note": "With the gas taken from the path's start, the film relaxes to a form 0.38 eV over its first, so energies over the bare film may be too high by as much, and the barrier off by as much.", "r²SCAN+rVV10": 0.3, "r²SCAN": 0.31, "rev-vdW-DF2": 0.31, "PBE0-D3(BJ)": 0.35}, {"member": "Zn–O", "r²SCAN+rVV10": 0.91, "r²SCAN": 0.92, "rev-vdW-DF2": 0.81, "PBE0-D3(BJ)": 1.02}], "agreement": {"margin": 0.1, "all methods": {"on_each_member's_sign": {"agree": 2, "disagree": 0, "too_close_to_tell": 1}, "on_each_pair's_order": {"agree": 3, "disagree": 0}}, "r²SCAN against r²SCAN+rVV10": {"on_each_member's_sign": {"agree": 3, "disagree": 0}, "on_each_pair's_order": {"agree": 3, "disagree": 0}, "mean_difference": 0.01, "mean_absolute_difference_as_percent_of_the_mean_size": 2.3, "mean_absolute_difference_in_changes_between_members_as_percent_of_their_mean_size": 0.0}, "rev-vdW-DF2 against r²SCAN+rVV10": {"on_each_member's_sign": {"agree": 2, "disagree": 0, "too_close_to_tell": 1}, "on_each_pair's_order": {"agree": 3, "disagree": 0}, "mean_difference": -0.0333, "mean_absolute_difference_as_percent_of_the_mean_size": 9.1, "mean_absolute_difference_in_changes_between_members_as_percent_of_their_mean_size": 13.7}, "PBE0-D3(BJ) against r²SCAN+rVV10": {"on_each_member's_sign": {"agree": 3, "disagree": 0}, "on_each_pair's_order": {"agree": 3, "disagree": 0}, "mean_difference": 0.06, "mean_absolute_difference_as_percent_of_the_mean_size": 13.6, "mean_absolute_difference_in_changes_between_members_as_percent_of_their_mean_size": 11.2}}}, {"quantity": "the lowest energy of reaction, in eV", "methods_and_checks": ["Plane-wave PAW DFT in VASP 6.6.1, at Γ, in periodic amorphous cells with no surface, which a learned potential quenched or annealed and DFT relaxed. The learned potential PET-MAD searched the bonds, and r²SCAN+rVV10 repeated a few. The other methods are single points at its structures. A molecule H–Y splits across a bond M–X, to give M–Y and X–H. It reacts, with no second one to help it, and energies have no zero-point term. A top is a path's highest saddle, and its barrier counts from the lowest minimum found before it, inside the film. A lowest value is among the few bonds that DFT repeated, and a typical one is a mean over about three near the potential's median. Energies over the free gas include the strain of making room in a cell of fixed volume, which a surface would spare, and which can outweigh the bonds' own energies in a dense film or for a large molecule. At a metal, Y usually ends among several cations, of which M is only one and needn't be the nearest, so a film's different bonds can give much the same products. In a silicate X may have no second Si, so that the reaction there cuts no bridge between two Si. These reactions missed our thin check against measurements: the lowest energies of reaction were about 1.1 eV (530%) too low, the measured ones lay between our lowest and typical ones, and one of three orders was wrong. In small molecules all four functionals put such tops about 0.2 eV (15%) under CCSD(T)'s, so their agreement doesn't bound the error. A typical value is also unsure by about 0.2 eV (11 to 27%), from the choice of bonds. In films with a metal, a harder search moved values by up to 0.4 eV (about half their size), and a large molecule's typical ones by far more."], "members": [{"member": "Ga–O", "note": "H₂ might instead reduce the cations, with both H on O, which wasn't searched, and may end far lower.", "r²SCAN+rVV10": -0.17, "r²SCAN": -0.04, "rev-vdW-DF2": -0.01, "PBE0-D3(BJ)": -0.27}, {"member": "In–O", "note": "DFT gave no such value at any bond that was chosen for it, so it may be too high. H₂ might instead reduce the cations, with both H on O, which wasn't searched, and may end far lower. With the gas taken from the path's start, the film relaxes to a form 0.21 eV over its first, so energies over the bare film may be too high by as much, and the barrier off by as much.", "r²SCAN+rVV10": -0.14, "r²SCAN": 0.0, "rev-vdW-DF2": 0.0, "PBE0-D3(BJ)": -0.14}, {"member": "Zn–O", "note": "H₂ might instead reduce the cations, with both H on O, which wasn't searched, and may end far lower. With the gas taken from the path's start, the film relaxes to a form 0.18 eV over its first, so energies over the bare film may be too high by as much, and the barrier off by as much.", "r²SCAN+rVV10": -0.34, "r²SCAN": -0.2, "rev-vdW-DF2": -0.25, "PBE0-D3(BJ)": -0.36}], "agreement": {"margin": 0.1, "all methods": {"on_each_member's_sign": {"agree": 1, "disagree": 0, "too_close_to_tell": 2}, "on_each_pair's_order": {"agree": 1, "disagree": 0, "too_close_to_tell": 2}}, "r²SCAN against r²SCAN+rVV10": {"on_each_member's_sign": {"agree": 1, "disagree": 0, "too_close_to_tell": 2}, "on_each_pair's_order": {"agree": 2, "disagree": 0, "too_close_to_tell": 1}, "mean_difference": 0.137, "mean_absolute_difference_as_percent_of_the_mean_size": 63.1, "mean_absolute_difference_in_changes_between_members_as_percent_of_their_mean_size": 5.0}, "rev-vdW-DF2 against r²SCAN+rVV10": {"on_each_member's_sign": {"agree": 1, "disagree": 0, "too_close_to_tell": 2}, "on_each_pair's_order": {"agree": 2, "disagree": 0, "too_close_to_tell": 1}, "mean_difference": 0.13, "mean_absolute_difference_as_percent_of_the_mean_size": 60.0, "mean_absolute_difference_in_changes_between_members_as_percent_of_their_mean_size": 35.0}, "PBE0-D3(BJ) against r²SCAN+rVV10": {"on_each_member's_sign": {"agree": 3, "disagree": 0}, "on_each_pair's_order": {"agree": 1, "disagree": 0, "too_close_to_tell": 2}, "mean_difference": -0.04, "mean_absolute_difference_as_percent_of_the_mean_size": 18.5, "mean_absolute_difference_in_changes_between_members_as_percent_of_their_mean_size": 50.0}}}, {"quantity": "a typical top over the free gas, in eV", "methods_and_checks": ["Plane-wave PAW DFT in VASP 6.6.1, at Γ, in periodic amorphous cells with no surface, which a learned potential quenched or annealed and DFT relaxed. The learned potential PET-MAD searched the bonds, and r²SCAN+rVV10 repeated a few. The other methods are single points at its structures. A molecule H–Y splits across a bond M–X, to give M–Y and X–H. It reacts, with no second one to help it, and energies have no zero-point term. A top is a path's highest saddle, and its barrier counts from the lowest minimum found before it, inside the film. A lowest value is among the few bonds that DFT repeated, and a typical one is a mean over about three near the potential's median. Energies over the free gas include the strain of making room in a cell of fixed volume, which a surface would spare, and which can outweigh the bonds' own energies in a dense film or for a large molecule. At a metal, Y usually ends among several cations, of which M is only one and needn't be the nearest, so a film's different bonds can give much the same products. In a silicate X may have no second Si, so that the reaction there cuts no bridge between two Si. These reactions missed our thin check against measurements: the lowest energies of reaction were about 1.1 eV (530%) too low, the measured ones lay between our lowest and typical ones, and one of three orders was wrong. In small molecules all four functionals put such tops about 0.2 eV (15%) under CCSD(T)'s, so their agreement doesn't bound the error. A typical value is also unsure by about 0.2 eV (11 to 27%), from the choice of bonds. In films with a metal, a harder search moved values by up to 0.4 eV (about half their size), and a large molecule's typical ones by far more."], "members": [{"member": "Ga–O", "note": "It's over 3 bonds. M and X stay bonded at 1 of them.", "r²SCAN+rVV10": 2.1, "r²SCAN": 2.23, "rev-vdW-DF2": 2.13, "PBE0-D3(BJ)": 2.12}, {"member": "In–O", "note": "It's over 3 bonds.", "r²SCAN+rVV10": 1.62, "r²SCAN": 1.75, "rev-vdW-DF2": 1.68, "PBE0-D3(BJ)": 1.61}, {"member": "Zn–O", "note": "It's over 3 bonds.", "r²SCAN+rVV10": 1.53, "r²SCAN": 1.66, "rev-vdW-DF2": 1.6, "PBE0-D3(BJ)": 1.53}], "agreement": {"margin": 0.1, "all methods": {"on_each_member's_sign": {"agree": 3, "disagree": 0}, "on_each_pair's_order": {"agree": 2, "disagree": 0, "too_close_to_tell": 1}}, "r²SCAN against r²SCAN+rVV10": {"on_each_member's_sign": {"agree": 3, "disagree": 0}, "on_each_pair's_order": {"agree": 2, "disagree": 0, "too_close_to_tell": 1}, "mean_difference": 0.13, "mean_absolute_difference_as_percent_of_the_mean_size": 7.4, "mean_absolute_difference_in_changes_between_members_as_percent_of_their_mean_size": 0.0}, "rev-vdW-DF2 against r²SCAN+rVV10": {"on_each_member's_sign": {"agree": 3, "disagree": 0}, "on_each_pair's_order": {"agree": 2, "disagree": 0, "too_close_to_tell": 1}, "mean_difference": 0.0533, "mean_absolute_difference_as_percent_of_the_mean_size": 3.0, "mean_absolute_difference_in_changes_between_members_as_percent_of_their_mean_size": 7.0}, "PBE0-D3(BJ) against r²SCAN+rVV10": {"on_each_member's_sign": {"agree": 3, "disagree": 0}, "on_each_pair's_order": {"agree": 2, "disagree": 0, "too_close_to_tell": 1}, "mean_difference": 0.00333, "mean_absolute_difference_as_percent_of_the_mean_size": 0.6, "mean_absolute_difference_in_changes_between_members_as_percent_of_their_mean_size": 5.3}}}, {"quantity": "a typical energy of reaction, in eV", "methods_and_checks": ["Plane-wave PAW DFT in VASP 6.6.1, at Γ, in periodic amorphous cells with no surface, which a learned potential quenched or annealed and DFT relaxed. The learned potential PET-MAD searched the bonds, and r²SCAN+rVV10 repeated a few. The other methods are single points at its structures. A molecule H–Y splits across a bond M–X, to give M–Y and X–H. It reacts, with no second one to help it, and energies have no zero-point term. A top is a path's highest saddle, and its barrier counts from the lowest minimum found before it, inside the film. A lowest value is among the few bonds that DFT repeated, and a typical one is a mean over about three near the potential's median. Energies over the free gas include the strain of making room in a cell of fixed volume, which a surface would spare, and which can outweigh the bonds' own energies in a dense film or for a large molecule. At a metal, Y usually ends among several cations, of which M is only one and needn't be the nearest, so a film's different bonds can give much the same products. In a silicate X may have no second Si, so that the reaction there cuts no bridge between two Si. These reactions missed our thin check against measurements: the lowest energies of reaction were about 1.1 eV (530%) too low, the measured ones lay between our lowest and typical ones, and one of three orders was wrong. In small molecules all four functionals put such tops about 0.2 eV (15%) under CCSD(T)'s, so their agreement doesn't bound the error. A typical value is also unsure by about 0.2 eV (11 to 27%), from the choice of bonds. In films with a metal, a harder search moved values by up to 0.4 eV (about half their size), and a large molecule's typical ones by far more."], "members": [{"member": "Ga–O", "note": "It's over 3 bonds. M and X stay bonded at 1 of them.", "r²SCAN+rVV10": 0.92, "r²SCAN": 1.05, "rev-vdW-DF2": 0.99, "PBE0-D3(BJ)": 0.85}, {"member": "In–O", "note": "It's over 3 bonds.", "r²SCAN+rVV10": 1.18, "r²SCAN": 1.32, "rev-vdW-DF2": 1.22, "PBE0-D3(BJ)": 1.11}, {"member": "Zn–O", "note": "It's over 3 bonds.", "r²SCAN+rVV10": 1.2, "r²SCAN": 1.33, "rev-vdW-DF2": 1.29, "PBE0-D3(BJ)": 1.17}], "agreement": {"margin": 0.1, "all methods": {"on_each_member's_sign": {"agree": 3, "disagree": 0}, "on_each_pair's_order": {"agree": 2, "disagree": 0, "too_close_to_tell": 1}}, "r²SCAN against r²SCAN+rVV10": {"on_each_member's_sign": {"agree": 3, "disagree": 0}, "on_each_pair's_order": {"agree": 2, "disagree": 0, "too_close_to_tell": 1}, "mean_difference": 0.133, "mean_absolute_difference_as_percent_of_the_mean_size": 12.1, "mean_absolute_difference_in_changes_between_members_as_percent_of_their_mean_size": 3.6}, "rev-vdW-DF2 against r²SCAN+rVV10": {"on_each_member's_sign": {"agree": 3, "disagree": 0}, "on_each_pair's_order": {"agree": 2, "disagree": 0, "too_close_to_tell": 1}, "mean_difference": 0.0667, "mean_absolute_difference_as_percent_of_the_mean_size": 6.1, "mean_absolute_difference_in_changes_between_members_as_percent_of_their_mean_size": 17.9}, "PBE0-D3(BJ) against r²SCAN+rVV10": {"on_each_member's_sign": {"agree": 3, "disagree": 0}, "on_each_pair's_order": {"agree": 2, "disagree": 0, "too_close_to_tell": 1}, "mean_difference": -0.0567, "mean_absolute_difference_as_percent_of_the_mean_size": 5.2, "mean_absolute_difference_in_changes_between_members_as_percent_of_their_mean_size": 14.3}}}]}